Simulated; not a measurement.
{"formula": "Ca3ZnGa2", "space_group": "Cmmm", "property": "relaxed structure and formation energy", "method": {"name": "r²SCAN", "program": "dft", "known_error": "On alloys and other crystals with few anions or none in our tests, it missed measured formation enthalpies by 0.05 eV per atom and volumes by 1.5% on average. Its competing phases and elements may have used any of our builds. Put on one zero, their energies agreed within 0.13 meV per atom in nine of ten, but about one magnetic run in fifty ended in another state."}, "notes": ["A learned potential took the relaxation's first steps, and DFT finished it. No distortion of lower symmetry was looked for, except any that an order of spins or orbitals brings, so the crystal may be unstable against one.", "The hull is built from a list of measured and predicted phases of these elements, in the same method. Most of those were relaxed by a learned potential and then loosely by DFT, which in a few left the potential's cell as it was.", "The states at the Fermi level are averaged over about 0.1 eV.", "A label such as Ca1 counts that element's sites, in the structure's order.", "The formation energy is relative to fcc Ca, hcp Zn and α-Ga."], "structure": {"cell": {"a": 5.181, "b": 15.55, "c": 3.622}, "sites": [["Ca", "2a", 0, 0, 0], ["Ca", "4i", 0, 0.333, 0], ["Zn", "2c", 0.5, 0, 0.5], ["Ga", "4j", 0, 0.1656, 0.5]], "relaxed_in": "r²SCAN", "before_relaxation": {"source": "a calculated one from the Alexandria database", "space_group": "Cmmm", "cell": {"a": 5.154, "b": 15.46, "c": 3.74}, "sites": [["Ca", "2a", 0, 0, 0], ["Ca", "4i", 0, 0.3334, 0], ["Zn", "2c", 0.5, 0, 0.5], ["Ga", "4j", 0, 0.167, 0.5]]}}, "values": {"formation_energy_eV_per_atom": -0.403, "energy_above_hull_meV_per_atom": 52, "cohesive_energy_eV_per_atom": 2.64, "band_gap_eV": 0.0, "states_at_fermi_level_per_eV_per_atom": 0.49, "unenhanced_sommerfeld_coefficient_mJ_per_K2_per_mol_of_atoms": 1.15, "density_g_per_cm3": 3.7, "volume_Å3_per_atom": 24.32, "magnetic_order": "none", "dimensions_of_bonding": 3, "is_polar": false, "nearest_neighbours_Å": {"Ca–Ga": 3.15, "Ca–Zn": 3.16}, "neighbours": {"Ca1": "4 Ga at 3.15 Å, 4 Zn at 3.16 Å and 6 Ca (2 at 3.62 and 4 at 3.67 Å)", "Ca2": "6 Ga (4 at 3.16 and 2 at 3.17 Å), 2 Zn at 3.17 Å and 6 Ca (2 at 3.62, 2 at 3.66 and 2 at 3.67 Å)", "Zn": "8 Ca (4 at 3.16 and 4 at 3.17 Å)", "Ga": "8 Ca (2 at 3.15, 4 at 3.16 and 2 at 3.17 Å)"}, "shortest_distances_of_other_pairs_Å": {"Zn–Zn": 3.62, "Ga–Ga": 3.62, "Zn–Ga": 3.65}, "lowest_mixture_of_other_formulas": [{"formula": "Ca8Ga7", "space_group": "P2_13", "share_of_atoms": 0.66, "formation_energy_eV_per_atom": -0.519, "structure_is_by_analogy": true}, {"formula": "CaZn2", "space_group": "Imma", "share_of_atoms": 0.25, "formation_energy_eV_per_atom": -0.318, "structure_is_from": "the Materials Project"}, {"formula": "Ca28Ga11", "space_group": "Imm2", "share_of_atoms": 0.09, "formation_energy_eV_per_atom": -0.362, "structure_is_from": "the Materials Project"}], "energy_above_that_mixture_meV_per_atom": 52}, "notes_on_the_results": {"notes": ["Another structure of this formula, one from Alexandria in space group P4/mmm, lies 4 meV per atom above the crystal, which counts as a tie, and has nearly the same volume.", "No moments survive from a start with parallel spins."]}, "run_times": {"relaxation_and_ground_state": ["The learned potential PET-MAD, first guess at the structure, which DFT may not use (6 atoms): 12 s on 4 vCPUs (AMD EPYC).", "r²SCAN single point, 4 runs (6 atoms): from 8 s (240 k-points, light settings) to 31 s (640 k-points) on 4 vCPUs (Intel Xeon), summing to 70 s.", "r²SCAN relaxation (6 atoms, 280 k-points, 4 steps): 23 s on 4 vCPUs (Intel Xeon).", "r²SCAN relaxation (6 atoms, 640 k-points, 4 steps): 13 s on 16 vCPUs (Intel Xeon).", "r²SCAN single point with band energies (6 atoms, 320 k-points, bands at 254 k-points): 9 s on 16 vCPUs (Intel Xeon).", "Together these used 13 vCPU-minutes."]}}